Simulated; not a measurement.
{"title": "NH₃(g) → NH₂* + H*, at the two atoms of the upper terrace's last dimer (bare Si and bare Si) on otherwise H-covered Si(001)-2×1 with rebonded SB steps", "sort": "dissociative adsorption", "process": "epitaxy on Si from the vapour, or its doping, pretreatment or contamination", "equation": "NH₃(g) → NH₂* + H*", "surface": "H-covered Si(001)-2×1 with rebonded SB steps: a strip of the top layer, three dimers long, that repeats every eight surface spacings. The steps cross its dimer rows, and the lower terrace's first atoms are bonded to their edges. Each dangling bond bears H, except at the reacting site. The site is the two atoms of the upper terrace's last dimer (Si and Si), which are bare. What it costs to uncover a site isn't counted. In the equation, * marks a group on the surface.", "molecules": ["ammonia"], "series": [{"series": "dissociative adsorption, as the reaction changes (crystal: Si; face: (001)-2×1 with rebonded SB steps; cover of the other sites: H; at the two atoms of the upper terrace's last dimer (bare Si and bare Si))", "what_changes": "the reaction", "here": "NH₃(g) → NH₂* + H*"}, {"series": "dissociative adsorption, as the site changes (reaction: NH₃(g) → NH₂* + H*; crystal: Si; face: (001)-2×1 with rebonded SB steps; cover of the other sites: H)", "what_changes": "the site", "here": "at the two atoms of the upper terrace's last dimer (bare Si and bare Si)"}, {"series": "dissociative adsorption, as the cover of the other sites changes (reaction: NH₃(g) → NH₂* + H*; crystal: Si; face: (001)-2×1 with rebonded SB steps; at the two atoms of the upper terrace's last dimer (bare Si and bare Si))", "what_changes": "the cover of the other sites", "here": "H"}], "method": {"slab": "The slab has 7 atomic layers, and was built at the bulk's r²SCAN+rVV10 lattice constants. Its lowest two layers are held, as is the underside's ending of H. The top's reconstruction and cover were chosen, and weren't tested against others. For this record DFT relaxed all but the 128 held atoms of the slab's 294 (Si₂₀₄H₉₀), in a periodic cell of 15.37 by 30.75 Å at 90° (4.73 nm²) that is 25 Å high.", "dft": "Plane-wave PAW DFT in our DFT code, with a cutoff of 510 eV (around which the plane waves fade out), the single k-point (0.25, 0.25), Gaussian smearing of 0.02 eV and a dipole correction. Each gas is one molecule in a box, at the same cutoff. Structures were converged on r²SCAN+rVV10's own forces, to 0.03 eV/Å unless a doubt says otherwise, by our optimiser, in which a learned potential only chooses the next point. Each energy is then a single point with a search for lower electronic states, magnetic ones included. The values in HSE06-D3(BJ), rev-vdW-DF2 and RPBE are such single points on r²SCAN+rVV10's structures, and not those methods' own minima or saddles. RPBE has no dispersion term, so can put a state that dispersion binds, as it does a large adsorbed molecule, far too high.", "search": "Paths were searched with the potential PET-MAD (PET-MAD-S 1.6, learned from r²SCAN without spin), with D3(BJ) added. From 2 choices of reacting atoms it relaxed 102 poses with the bonds half made, tried to climb from 8 of them to saddles, and drove the bonds from 10 other starts, and found 17 paths, repeats included. One of the lowest paths was then tried in DFT. Each saddle has a negative curvature in DFT, and was followed down on both sides. A lower path, or another reaction altogether, may exist. Any barrier between the gas and the path's start wasn't searched for in DFT.", "clusters": "A value “on a cluster” is the slab's in HSE06-D3(BJ), plus the named method's less HSE06-D3(BJ)'s on H15NSi9, which is cut from each structure around the reacting atoms, with H on its 12 cut bonds. A gas is its own cluster. Those runs are our DFT code's, all-electron and scalar-relativistic, with the functionals in x2c-TZVPPall with added diffuse functions, and with no counterpoise correction. CCSD(T) is on restricted Hartree–Fock orbitals, with a frozen core and frozen natural orbitals, in x2c-TZVPPall, and MP2 adds the step to x2c-QZVPPall with diffuse functions, without extrapolating. Whatever the cluster leaves out, such as most of a molecule's binding by dispersion, stays the hybrid's. As a test of the cut, the change from r²SCAN+rVV10 to HSE06-D3(BJ) in the barrier differs by 0.01 eV between cluster and slab, or 1% of that value.", "zero_point_terms": "They are harmonic, from the vibrations of 10 atoms at and around the reacting bonds, with all the others held. Each is for r²SCAN+rVV10's own states, and needn't suit a method whose value is between others."}, "known_errors": ["This sort of step missed our check against measurements. Against 3 measured activation energies of hydrides' and HCl's sticking on Si(001) and Ge(001), with zero-point terms added and the lowest of our mechanisms for each, r²SCAN+rVV10 was off by 0.33 eV on average (98% of their mean size), and too low in each. On the same structures the error was 0.26 eV (77%) in HSE06-D3(BJ), 0.21 eV (62%) in rev-vdW-DF2, 0.19 eV (57%) in RPBE. An apparent activation energy of sticking is only a rough measure of the saddle's energy from the gas.", "In 94 random steps of this kind, a second search with two to four times the tries found a path more than 0.1 eV lower, or one with no barrier, in 6, where barriers averaged 1.0 eV. Six slower ones hadn't ended, and neither search can find a mechanism that wasn't among its routes.", "On our structures, mostly of non-metals, VASP's single points repeated 133 of r²SCAN+rVV10's barriers to 0.008 eV on average (1% of their mean size), and 159 reaction energies to 0.012 eV (1%). A finer k-mesh moved such values by under 0.01 eV on average (under 1%), and by 0.17 eV at most.", "Energies are electronic ones, extrapolated to no smearing, with no zero-point, thermal or entropy terms and no spin–orbit coupling. They hold for this slab and coverage, and the slab's size wasn't varied for this case."], "reacting_bonds": {"site_and_mechanism": "NH₂ goes to a surface Si atom and H to the other", "bonds_to_form": ["N295–Si4", "H296–Si3"], "bonds_to_break": ["N295–H296"]}, "outcome": "One saddle was found on the path.", "values": [{"quantity": "barrier", "definition": "The energy of the saddle less that of the path's start.", "eV": {"r²SCAN+rVV10": 0.72, "CCSD(T) on a cluster": 0.88, "HSE06-D3(BJ)": 0.78, "rev-vdW-DF2": 0.7, "RPBE": 0.71, "ωB97M-V on a cluster": 0.91}, "agreement": "The slab's 3 methods with dispersion span 0.08 eV, or 11% of r²SCAN+rVV10's value.", "zero_point_term_to_add_eV": {"r²SCAN+rVV10": -0.21}}, {"quantity": "saddle's energy from the gas", "definition": "The energy of the saddle less that of the reactants apart. It's negative where the saddle lies below the gas's level.", "eV": {"r²SCAN+rVV10": -0.52, "CCSD(T) on a cluster": -0.24, "HSE06-D3(BJ)": -0.47, "rev-vdW-DF2": -0.45, "RPBE": -0.13, "ωB97M-V on a cluster": -0.42}, "agreement": "The slab's 3 methods with dispersion agree on the sign, and span 0.07 eV, or 13% of r²SCAN+rVV10's value. RPBE, without dispersion, has the same sign as r²SCAN+rVV10.", "zero_point_term_to_add_eV": {"r²SCAN+rVV10": -0.07}}, {"quantity": "reverse barrier", "definition": "The energy of the saddle less that of the path's end.", "eV": {"r²SCAN+rVV10": 1.8, "CCSD(T) on a cluster": 1.98, "HSE06-D3(BJ)": 1.78, "rev-vdW-DF2": 1.67, "RPBE": 1.69, "ωB97M-V on a cluster": 2.02}, "agreement": "The slab's 3 methods with dispersion span 0.13 eV, or 7% of r²SCAN+rVV10's value.", "zero_point_term_to_add_eV": {"r²SCAN+rVV10": -0.05}}, {"quantity": "adsorption energy", "definition": "The energy of the path's start less that of the reactants apart. It's negative where the gas binds. In that state Si4–N295 formed already, though none of the step's bonds has parted. Only places near the reacting sites were searched.", "eV": {"r²SCAN+rVV10": -1.24, "CCSD(T) on a cluster": -1.13, "HSE06-D3(BJ)": -1.25, "rev-vdW-DF2": -1.15, "RPBE": -0.84, "ωB97M-V on a cluster": -1.32}, "agreement": "The slab's 3 methods with dispersion agree on the sign, and span 0.10 eV, or 8% of r²SCAN+rVV10's value. RPBE, without dispersion, has the same sign as r²SCAN+rVV10.", "zero_point_term_to_add_eV": {"r²SCAN+rVV10": 0.14}}, {"quantity": "reaction energy", "definition": "The energy of the path's end less that of the reactants apart. It's negative where the step releases energy. The product is the minimum in which this path ends, and may not be the lowest.", "eV": {"r²SCAN+rVV10": -2.33, "CCSD(T) on a cluster": -2.22, "HSE06-D3(BJ)": -2.25, "rev-vdW-DF2": -2.12, "RPBE": -1.82, "ωB97M-V on a cluster": -2.44}, "agreement": "The slab's 3 methods with dispersion agree on the sign, and span 0.21 eV, or 9% of r²SCAN+rVV10's value. RPBE, without dispersion, has the same sign as r²SCAN+rVV10.", "zero_point_term_to_add_eV": {"r²SCAN+rVV10": -0.02}}], "rate_constants": {"about": "log₁₀ of rates in s⁻¹ over one saddle at one site, by harmonic transition-state theory. Each takes its method's energies, and r²SCAN+rVV10's quantum vibrations of the atoms that the zero-point terms cover, with those under 50 cm⁻¹ raised to that. The spread is that of the methods with dispersion. It isn't the whole error, since tunnelling, other paths, anharmonic motion and the other atoms' entropy are left out. None is given where a barrier is too low for the theory, or from a molecule that the method binds by under 3kT. They haven't been checked against measurements, and aren't rates of growth or etching.", "tables": [{"of": "From the gas over the saddle. It's for a free site and an ideal gas at 1 Torr, and holds while adsorbed molecules mostly desorb again. None is given where they would mostly fill the site.", "rates": [{"celsius": 400, "log10_per_second": {"r²SCAN+rVV10": null, "CCSD(T) on a cluster": 4.2, "HSE06-D3(BJ)": null, "rev-vdW-DF2": null, "RPBE": 3.4, "ωB97M-V on a cluster": null}}, {"celsius": 600, "log10_per_second": {"r²SCAN+rVV10": null, "CCSD(T) on a cluster": 3.8, "HSE06-D3(BJ)": null, "rev-vdW-DF2": null, "RPBE": 3.2, "ωB97M-V on a cluster": 4.8}}, {"celsius": 800, "log10_per_second": {"r²SCAN+rVV10": 4.9, "CCSD(T) on a cluster": 3.6, "HSE06-D3(BJ)": 4.6, "rev-vdW-DF2": 4.6, "RPBE": 3.1, "ωB97M-V on a cluster": 4.4}, "spread_in_decades": 1.3}, {"celsius": 1000, "log10_per_second": {"r²SCAN+rVV10": 4.6, "CCSD(T) on a cluster": 3.5, "HSE06-D3(BJ)": 4.3, "rev-vdW-DF2": 4.3, "RPBE": 3.0, "ωB97M-V on a cluster": 4.2}, "spread_in_decades": 1.1}]}, {"of": "From the path's start over the saddle. The molecule can desorb instead, so this doesn't rank gases by how readily they react.", "rates": [{"celsius": 400, "log10_per_second": {"r²SCAN+rVV10": 8.7, "CCSD(T) on a cluster": 7.4, "HSE06-D3(BJ)": 8.2, "rev-vdW-DF2": 8.8, "RPBE": 8.7, "ωB97M-V on a cluster": 7.3}, "spread_in_decades": 1.5}, {"celsius": 600, "log10_per_second": {"r²SCAN+rVV10": 9.7, "CCSD(T) on a cluster": 8.7, "HSE06-D3(BJ)": 9.3, "rev-vdW-DF2": 9.7, "RPBE": 9.7, "ωB97M-V on a cluster": 8.6}, "spread_in_decades": 1.1}, {"celsius": 800, "log10_per_second": {"r²SCAN+rVV10": 10.3, "CCSD(T) on a cluster": 9.5, "HSE06-D3(BJ)": 9.9, "rev-vdW-DF2": 10.3, "RPBE": 10.3, "ωB97M-V on a cluster": 9.4}, "spread_in_decades": 0.9}, {"celsius": 1000, "log10_per_second": {"r²SCAN+rVV10": 10.7, "CCSD(T) on a cluster": 10.0, "HSE06-D3(BJ)": 10.4, "rev-vdW-DF2": 10.8, "RPBE": 10.7, "ωB97M-V on a cluster": 9.9}, "spread_in_decades": 0.9}]}, {"of": "Backwards from the path's end over the saddle.", "rates": [{"celsius": 400, "log10_per_second": {"r²SCAN+rVV10": -0.5, "CCSD(T) on a cluster": -1.8, "HSE06-D3(BJ)": -0.3, "rev-vdW-DF2": 0.5, "RPBE": 0.3, "ωB97M-V on a cluster": -2.1}, "spread_in_decades": 2.6}, {"celsius": 600, "log10_per_second": {"r²SCAN+rVV10": 2.5, "CCSD(T) on a cluster": 1.5, "HSE06-D3(BJ)": 2.7, "rev-vdW-DF2": 3.3, "RPBE": 3.2, "ωB97M-V on a cluster": 1.3}, "spread_in_decades": 2.0}, {"celsius": 800, "log10_per_second": {"r²SCAN+rVV10": 4.4, "CCSD(T) on a cluster": 3.6, "HSE06-D3(BJ)": 4.5, "rev-vdW-DF2": 5.1, "RPBE": 4.9, "ωB97M-V on a cluster": 3.4}, "spread_in_decades": 1.7}, {"celsius": 1000, "log10_per_second": {"r²SCAN+rVV10": 5.7, "CCSD(T) on a cluster": 5.0, "HSE06-D3(BJ)": 5.8, "rev-vdW-DF2": 6.3, "RPBE": 6.2, "ωB97M-V on a cluster": 4.9}, "spread_in_decades": 1.4}]}]}, "notes": ["HSE06-D3(BJ)'s values, and those on a cluster that build on them, are less sure, since the program warned of the saddle (dispersion reference change)."], "states": {"about": "All of these are r²SCAN+rVV10's, unless a key names another method. An atom's number is its place in the cell, and a bonded neighbour is any atom within about 1.3 times the sum of the covalent radii, which at a saddle can be a mere contact. Energies count from the surface before the step, with any arriving gas far away. An imaginary wavenumber is from DFT's curvature along a direction that the optimiser's model gave, so its size is a lower limit. Stiff vibrations are the harmonic ones above 1300 cm⁻¹, of the atoms around the reacting bonds alone. Bader's charges are left out where their basins were doubtful, and on a slab with covalent bonds between like atoms, where their signs can mislead. Löwdin's are on another scale, and are too positive by the electrons that their orbitals miss, as their mean shows. Atoms' moments are Hirshfeld's. A slab's gap and edges are those of the whole thin slab at its k-points, surface states and underside included, so they aren't the material's own. Those points omit Γ, so they can overstate even the slab's gap, and serve only to compare states. Where a molecule has no bound empty level, its LUMO is a state of its box. The dipole is the whole cell's, and is positive where its positive end is on top.", "in_order": [{"state": "the surface before the step", "is": "a minimum", "bonded_neighbours_Å": {"Si3": "Si4 2.25, Si27 2.40, Si31 2.41", "Si4": "Si3 2.25, Si32 2.42, Si28 2.43"}, "loewdin_charges_e": {"Si3": 0.1, "Si4": -0.06, "mean of all atoms": 0.04}, "moments_muB": {"cell": 0.0, "Si4": -0.17, "Si3": 0.15}, "gap_eV": {"r²SCAN+rVV10": 0.88, "HSE06-D3(BJ)": 1.2}, "band_edges_from_the_vacuum_eV": {"r²SCAN+rVV10": {"highest_filled": -4.82, "lowest_empty": -3.94}, "HSE06-D3(BJ)": {"highest_filled": -4.94, "lowest_empty": -3.75}}, "dipole_e_Å": 0.43}, {"state": "the arriving gas", "is": "a molecule of NH₃", "lengths_Å": {"N295–H296": 1.01}, "stiff_vibrations_per_cm": [1670, 1671, 3473, 3592, 3595], "bonded_neighbours_Å": {"N295": "H296 1.01, H297 1.01, H298 1.01", "H296": "N295 1.01"}, "loewdin_charges_e": {"N295": -0.82, "H296": 0.33, "mean of all atoms": 0.04}, "homo_lumo_gap_eV": {"r²SCAN+rVV10": 6.23, "HSE06-D3(BJ)": 6.76}}, {"state": "the path's start", "is": "a minimum", "energy_eV": -1.24, "lengths_Å": {"N295–Si4": 1.97, "H296–Si3": 3.38, "N295–H296": 1.02}, "stiff_vibrations_per_cm": [1624, 1634, 3394, 3506, 3510], "bonded_neighbours_Å": {"Si3": "Si4 2.37, Si31 2.47, Si27 2.48", "Si4": "N295 1.97, Si3 2.37, Si28 2.44, Si32 2.45", "N295": "H296 1.02, H297 1.02, H298 1.02, Si4 1.97", "H296": "N295 1.02"}, "loewdin_charges_e": {"Si3": -0.26, "Si4": 0.33, "N295": -0.63, "H296": 0.37, "mean of all atoms": 0.04}, "gap_eV": {"r²SCAN+rVV10": 0.93, "HSE06-D3(BJ)": 1.29}, "dipole_e_Å": 1.1}, {"state": "the saddle", "is": "a saddle", "energy_eV": -0.52, "lengths_Å": {"N295–Si4": 1.86, "H296–Si3": 1.84, "N295–H296": 1.39}, "angles_deg": {"H296–N295–Si4": 83, "N295–H296–Si3": 130}, "imaginary_wavenumber_per_cm": 1409, "stiff_vibrations_per_cm": [1550, 3462, 3566], "bonded_neighbours_Å": {"Si3": "H296 1.84, Si4 2.39, Si27 2.45, Si31 2.46", "Si4": "N295 1.86, Si3 2.39, Si28 2.43, Si32 2.44", "N295": "H298 1.02, H297 1.02, Si4 1.86", "H296": "Si3 1.84"}, "loewdin_charges_e": {"Si3": -0.16, "Si4": 0.41, "N295": -0.73, "H296": 0.17, "mean of all atoms": 0.04}, "gap_eV": {"r²SCAN+rVV10": 1.23, "HSE06-D3(BJ)": 1.65}, "dipole_e_Å": 0.86}, {"state": "the path's end", "is": "a minimum", "energy_eV": -2.33, "lengths_Å": {"N295–Si4": 1.73, "H296–Si3": 1.5, "N295–H296": 3.68}, "stiff_vibrations_per_cm": [1569, 2138, 3542, 3637], "bonded_neighbours_Å": {"Si3": "H296 1.50, Si27 2.43, Si4 2.45, Si31 2.45", "Si4": "N295 1.73, Si28 2.44, Si3 2.45, Si32 2.46", "N295": "H298 1.01, H297 1.01, Si4 1.73", "H296": "Si3 1.50"}, "loewdin_charges_e": {"Si3": 0.11, "Si4": 0.54, "N295": -0.85, "H296": -0.05, "mean of all atoms": 0.04}, "gap_eV": {"r²SCAN+rVV10": 1.39, "HSE06-D3(BJ)": 1.83}, "dipole_e_Å": 0.72}]}, "structures": {"about": "Positions in Å of the reacting groups and the atoms that hold them, with the vacuum along +z. The slab is periodic in its plane, so two bonded atoms may be printed a cell apart. The minima and saddles are r²SCAN+rVV10's.", "the path's start": "Si3 8.31 15.06 15.13; Si4 10.64 15.09 14.70; Si27 7.76 13.19 13.61; Si28 11.47 13.10 13.56; Si31 7.81 17.11 13.84; Si32 11.41 17.22 13.77; N295 11.43 15.12 16.51; H296 10.99 14.40 17.09; H297 11.25 16.02 16.95; H298 12.43 14.96 16.49", "the saddle": "Si3 8.36 15.07 14.98; Si4 10.74 15.09 14.75; Si27 7.74 13.15 13.59; Si28 11.48 13.10 13.57; Si31 7.79 17.16 13.83; Si32 11.43 17.22 13.79; N295 10.81 15.10 16.60; H296 9.42 15.07 16.49; H297 11.15 15.95 17.05; H298 11.22 14.29 17.06", "the path's end": "Si3 8.42 15.06 14.90; Si4 10.87 15.07 14.92; Si27 7.74 13.14 13.58; Si28 11.47 13.13 13.57; Si31 7.80 17.17 13.81; Si32 11.42 17.18 13.79; N295 11.62 15.09 16.47; H296 7.95 15.07 16.32; H297 11.63 15.94 17.02; H298 11.57 14.28 17.07"}, "run_times": ["relaxations with the learned potential PET-MAD and D3(BJ) (294 atoms): 118 s on 8 vCPUs (AMD EPYC).", "search for the step's paths with the learned potential PET-MAD and D3(BJ) (298 atoms): 5,573 s on 16 vCPUs (AMD EPYC).", "r²SCAN+rVV10 relaxation in our DFT code, with the learned potential PET-MAD choosing the steps, 4 runs (294 to 298 atoms): 231 to 813 s each on 16 vCPUs (AMD EPYC).", "a run of our DFT code that needed more memory, 10 runs (294 to 298 atoms): 128 to 863 s each on 16 vCPUs (AMD EPYC, Intel Xeon).", "r²SCAN+rVV10 single point in our DFT code, with a search for lower electronic states, 7 runs (294 to 298 atoms): 273 to 1,498 s each on 32 vCPUs (AMD EPYC, AMD EPYC 9755, Intel Xeon).", "r²SCAN+rVV10 relaxation of a molecule in our DFT code, with the learned potential PET-MAD choosing the steps (4 atoms): 12 s on 8 vCPUs (AMD EPYC).", "r²SCAN+rVV10 single point of a molecule in our DFT code, with a search for lower electronic states (4 atoms): 13 s on 8 vCPUs (AMD EPYC).", "r²SCAN+rVV10 search for saddles and their ends in our DFT code, with the learned potential PET-MAD choosing the steps (298 atoms): 12,243 s on 16 vCPUs (Intel Xeon).", "rev-vdW-DF2 single point of a molecule in our DFT code, with a search for lower electronic states (4 atoms): 10 s on 8 vCPUs (AMD EPYC).", "RPBE single point of a molecule in our DFT code, with a search for lower electronic states (4 atoms): 6 s on 8 vCPUs (AMD EPYC).", "HSE06-D3(BJ) single point of a molecule in our DFT code, with a search for lower electronic states (4 atoms): 11 s on 8 vCPUs (AMD EPYC).", "rev-vdW-DF2 single point in our DFT code, with a search for lower electronic states (294 atoms): 308 s on 32 vCPUs (AMD EPYC).", "RPBE single point in our DFT code, with a search for lower electronic states (294 atoms): 599 s on 16 vCPUs (Intel Xeon).", "HSE06-D3(BJ) single point in our DFT code, with a search for lower electronic states (294 atoms): 80 s on one H100.", "rev-vdW-DF2 single points on 3 structures in our DFT code, with a search for lower electronic states (298 atoms): 857 s on 32 vCPUs (AMD EPYC 9755).", "RPBE single points on 3 structures in our DFT code, with a search for lower electronic states (298 atoms): 734 s on 16 vCPUs (Intel Xeon).", "HSE06-D3(BJ) single points on 3 structures in our DFT code, with a search for lower electronic states (298 atoms): 4,586 s on 32 vCPUs (Intel Xeon).", "r²SCAN+rVV10 force constants by finite differences in our DFT code, 4 runs (294 to 298 atoms): 1,394 to 5,649 s each on 16 vCPUs (AMD EPYC, Intel Xeon, Intel Xeon 6975P-C).", "r²SCAN+rVV10 force constants by finite differences in our DFT code (4 atoms): 40 s on 8 vCPUs (AMD EPYC).", "single points of a molecule or a capped cluster in HSE06-D3(BJ), ωB97M-V, r²SCAN+rVV10, in a triple-zeta basis, in our DFT code, 5 runs (4 to 25 atoms): 6 to 77 s each on 8 vCPUs (AMD EPYC, Intel Xeon).", "CCSD(T) of a molecule or a capped cluster in a triple-zeta basis, with MP2 in a quadruple-zeta one, in our DFT code, 4 runs (21 to 25 atoms): 117 to 370 s each on 32 vCPUs (AMD EPYC, AMD EPYC 9755, Intel Xeon).", "CCSD(T) of a molecule or a capped cluster in a triple-zeta basis, with MP2 in a quadruple-zeta one, in our DFT code (4 atoms): 5 s on 8 vCPUs (AMD EPYC)."]}